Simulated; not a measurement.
{"formula": "ZnGa2Sn", "space_group": "Cmcm", "property": "plasma frequency and Fermi velocity", "method": {"name": "r²SCAN", "program": "The DFT code and BoltzTraP2 26.3.1", "known_error": "In our tests on 28 metals, its plasma frequencies missed the measured ones by 13% in the median and were mostly too high, most of all in the magnets Fe and FeSn, at 1.7 and 2.6 times the measured."}, "notes": ["BoltzTraP2 interpolated the bands from 4064 irreducible k-points. The sums over the Fermi surface are at 300 K, without spin–orbit coupling. The plasma frequency is Drude's, unscreened. All electrons are taken to have one mean free path λ, which isn't calculated. Correlations that make electrons heavier are left out.", "The remaining notes are on the crystal's structure and ground state.", "r²SCAN puts grey tin, the reference for Sn, about 0.1 eV per atom too far below white tin, the metal (against the real difference in Mehl et al., arXiv:2010.07168). So a metal's formation energy can be about 0.1 eV too high for each Sn atom, as our fit to measured intermetallics also finds, with a wide scatter. That changes its energy above the hull only where elemental Sn is a competing phase."], "structure": {"cell": {"a": 4.25, "b": 10.983, "c": 6.806}, "sites": [["Zn", "4c", 0, 0.2288, 0.25], ["Ga", "8f", 0, 0.3735, 0.5485], ["Sn", "4c", 0, 0.9609, 0.25]], "relaxed_in": "r²SCAN", "starting_structure": "a calculated one from the Alexandria database"}, "values": {"plasma_frequency_eV": 7.27, "rms_fermi_velocity_1e5_m_per_s": 11.4, "resistivity_times_mean_free_path_1e-16_ohm_m2": 11.2, "lowest_plasma_frequency_eV": 6.86, "highest_plasma_frequency_eV": 7.67, "resistivity_times_mean_free_path_along_best_axis_1e-16_ohm_m2": 10.2, "resistivity_times_mean_free_path_along_worst_axis_1e-16_ohm_m2": 12.5}, "ground_state": {"method": "r²SCAN", "program": "dft", "energy_above_hull_meV_per_atom": 155, "magnetic_order": "none"}, "notes_on_the_results": {"notes": ["The plasma frequency is 7.67 eV along c, 7.25 along a and 6.86 along b, with a root mean square of 7.27. On their own k-mesh, these sums have 0.31 states per eV and atom at the Fermi level.", "The resistivity times λ is 10.2 × 10⁻¹⁶ Ω m² along c, 11.2 along a and 12.5 along b, with a harmonic mean of 11.2."]}, "run_times": {"this_property": ["r²SCAN single point with band energies (8 atoms, 300 k-points, bands at 102 k-points): 21 s on 4 vCPUs (AMD EPYC).", "r²SCAN single point with band energies, 10 runs (8 atoms, 300 k-points): from 12 s (bands at 561 k-points) to 28 s (bands at 1,354 k-points) on 16 vCPUs (AMD EPYC), summing to 3.1 min.", "BoltzTraP2, band interpolation and Boltzmann transport, 4 runs (8 atoms, 7 bands): from 16 s (228 irreducible k-points) to 23 s (561 irreducible k-points) on 4 vCPUs (AMD EPYC), summing to 78 s.", "BoltzTraP2, band interpolation and Boltzmann transport (8 atoms, 7 bands, 4,064 irreducible k-points): 60 s on 32 vCPUs (AMD EPYC).", "Together these used 89 vCPU-minutes."]}}